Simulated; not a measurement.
{"formula": "SrPdPtGe2", "space_group": "I-4m2", "property": "orbital make-up of the electronic states", "method": {"name": "r²SCAN, with Löwdin's projections of the states", "program": "our DFT code", "known_error": "In our tests on 61 crystals, our DFT code and VASP agreed within 0.05 eV on a centre and 1 point on a share nine times in ten, but another choice of orbitals often changes a share by 10 to 60% of itself, and typically moves a centre by 0.1 eV, or by 0.3 for an early metal's d and 0.7 for a metal's p."}, "notes": ["Our DFT code projects the states on free atoms' orbitals, made orthogonal by Löwdin's method, and our own script averages over energy, so counts and shares are approximate.", "A shell's centre is the mean energy of the middle 80% of its filled states, over all its element's atoms, and its marks are the means around their 10% and 90% points. Its count includes its share of the bonds, so a formally empty shell has one too.", "Energies are from the Fermi level, and states are counted down to −12 eV, or −17 for Ge 4s and Ge 4p. A shell may have gaps between its marks, so its centre is a mean and needn't be a level. Weight in a distant band can pull a mark far out, and the centre too.", "Densities of states are of both spins, and are converged to about 5%, except beside narrow peaks and in dips. Those at the Fermi level are averaged over about 0.1 eV, so beside a steep edge they take in its tail.", "The rest of the states lies in shells that aren't named, such as most elements' outer s, or in no orbital, as between the atoms. Most metals' empty p shells aren't projected on, so their neighbours' counts and shares take in part of that weight.", "The empty d shell of Sr is projected on for the shares, and not for the counts.", "The d shell of Sr is wide enough to take in part of the neighbours' states, so its weight at the Fermi level can be too high.", "These states are calculated without spin–orbit coupling, which would split Pt 5d."], "caution": "The crystal's structure or ground state is in some doubt; see the notes after the results.", "structure": {"cell": {"a": 4.4, "c": 10.325}, "sites": [["Sr", "2a", 0, 0, 0], ["Pd", "2c", 0, 0.5, 0.25], ["Pt", "2d", 0, 0.5, 0.75], ["Ge", "4e", 0, 0, 0.3692]], "relaxed_in": "r²SCAN", "starting_structure": "a calculated one from the Alexandria database"}, "values": {"filled_shells": {"Pd 4d": {"electrons_per_atom": 9.3, "centre_eV": -3.52, "lower_mark_eV": -5.1, "upper_mark_eV": -1.9}, "Pt 5d": {"electrons_per_atom": 9.1, "centre_eV": -3.69, "lower_mark_eV": -5.4, "upper_mark_eV": -1.8}, "Ge 4s": {"electrons_per_atom": 1.5, "centre_eV": -8.97, "lower_mark_eV": -10.6, "upper_mark_eV": -2.5}, "Ge 4p": {"electrons_per_atom": 3.0, "centre_eV": -3.45, "lower_mark_eV": -6.1, "upper_mark_eV": -0.5}}, "states_at_the_fermi_level_per_eV_per_atom": 0.52, "mean_states_per_eV_per_atom_in_ranges_from_the_fermi_level": {"−1.5 to 0 eV": 0.52, "−0.3 to 0 eV": 0.52, "0 to 0.3 eV": 0.5, "0 to 1.5 eV": 0.38}, "shares_at_the_fermi_level_percent": {"Ge 4p": 38, "Pt 5d": 18, "Sr 4d": 17, "Pd 4d": 14, "Ge 4s": 4, "the rest": 9}, "states_at_the_fermi_level_per_eV_per_atom_of_its_element": {"Sr 4d": 0.45, "Pd 4d": 0.37, "Pt 5d": 0.47, "Ge 4s": 0.056, "Ge 4p": 0.49}}, "ground_state": {"method": "r²SCAN", "program": "our DFT code", "energy_above_hull_meV_per_atom": 35, "magnetic_order": "none"}, "notes_on_the_results": {"notes": ["Within 1.5 eV of the Fermi level the density of states, per eV and atom and averaged over about 0.1 eV, is highest (0.60) at −1.25 eV. It stays above half of that from −1.48 to +1.18 eV. Within 1.5 eV of the Fermi level it is lowest (0.28) at the lower end of that range.", "The remaining notes are on the crystal's structure and ground state.", "The crystal lies 35 meV per atom above another structure of this formula, one built by analogy with a form of LaPdPtGe₂, in space group P4/nmm."]}, "run_times": {"this_property": ["Our DFT code, r²SCAN single point with density of states, 2 runs (5 atoms, 9×9×9 k-mesh, 16×16×16 k-mesh for the density of states): 47 to 49 s each on 4 vCPUs (AMD EPYC).", "Of these, the runs added for the analysis of the shells (methods run: r²SCAN) used 3.1 vCPU-minutes.", "Of these, the runs added for the analysis of the Fermi level (methods run: r²SCAN) used 3.3 vCPU-minutes.", "A calculation may also rest on runs that weren't added for it."]}}